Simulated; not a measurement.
{"formula": "As2Te3", "space_group": "C2/m", "property": "doping limits", "method": {"name": "r²SCAN+rVV10 supercells of the charged native defects, at one k-point, corrected for their size, and set against HSE06's band edges", "program": "VASP 6.6.1, with our DFT code for the band edges and the permittivity, and pydefect 0.10.1 for the correction", "known_error": "Where two crystals' limits differed by 0.75 eV or more, the one with the lower value had reached the higher measured carrier density in 26 of 26 p-type pairs, mostly against three oxides, and 36 of 47 n-type ones, and in wide gaps the limits can be too hopeful by 0.7 eV or more."}, "notes": ["The limits are from vacancies of As and Te; interstitial As and Te; the antisites Te on As and As on Te. Net charges are in brackets, with any spin. With its electrons paired, each is taken at its usual charges. Unpaired electrons are tried where one of those states has a level for them. A listed state needn't be the defect's stable one anywhere in the gap, and at a high charge may include carriers that the host traps beside it. The supercell has 50 atoms, and its images lie 10.0 Å apart. There, at one mean-value k-point, away from Γ, VASP relaxed 47 defect structures with PBEsol, and then, with r²SCAN+rVV10, each defect's best at each charge that it held. A relaxation stops, often at its first step in the second functional, once it is predicted to gain under 4 meV more in the first or 8 meV in the second, and that gain is counted. One that runs out of steps may have up to 50 meV left. The size correction (after Kumagai and Oba) uses a static permittivity of 21 to 137 by axis.", "A limit is the Fermi level at which the first of these native defects costs nothing, and says nothing of whether a dopant dissolves or is shallow.", "The remaining notes are on the crystal's structure and ground state.", "Without spin–orbit coupling, a narrow gap in r²SCAN+rVV10 of a compound of Sb, Te, Hg or Tl can be too wide as well as too narrow.", "With spin–orbit coupling a gap in r²SCAN+rVV10 is usually too narrow, so it needn't be nearer the real one than the gap without."], "structure": {"cell": {"a": 14.624, "b": 4.022, "c": 9.994, "beta": 94.77}, "sites": [["As", "4i", 0.1179, 0, 0.4386], ["As", "4i", 0.295, 0, 0.8586], ["Te", "4i", 0.1284, 0, 0.9681], ["Te", "4i", 0.2787, 0, 0.336], ["Te", "4i", 0.465, 0, 0.712]], "relaxed_in": "r²SCAN+rVV10", "starting_structure": "a measured one from the Crystallography Open Database"}, "values": {"host_band_gap_eV": 0.76, "p_type_limit_above_valence_band_eV": null, "n_type_limit_below_conduction_band_eV": null, "growth_for_these_limits": "the best for each doping"}, "ground_state": {"method": "r²SCAN+rVV10", "program": "our DFT code", "energy_above_hull_meV_per_atom": 0, "magnetic_order": "none"}, "notes_on_the_results": {"notes": ["Aligned by the mean electrostatic potential, HSE06's valence-band top lies 0.13 eV below r²SCAN+rVV10's, and its conduction-band bottom 0.11 eV above r²SCAN+rVV10's, whose gap is 0.52 eV with the supercell's settings. These values leave out spin–orbit coupling, which narrows the ground state's gap by 0.14 eV. The chemical potentials are bounded by the crystal's competing phases, calculated in our DFT code with r²SCAN+rVV10 at 0 K. Any lower form of its own formula is ignored.", "p-type limit: not settled, since the whole cell rearranged around one form of interstitial As (5+), which might pin first. The structures that did settle put it at −0.02 eV or more, counted from the valence-band top into the gap. Only with the Fermi level at that value would interstitial As (3+) cost nothing. This is with chemical potentials, counted from the elements at 0 K, of −0.02 eV for As and 0.00 eV for Te, in equilibrium with elemental Te.", "In that growth, with the Fermi level at the valence-band top, the formation energies, in the order in which the donors would pin it, are 0.06 eV for interstitial As (3+), 0.05 eV for Te on As (+), 0.53 eV for interstitial As (5+), 0.33 eV for the Te vacancy (2+) and 0.68 eV for interstitial As (2+, spin 1/2). Where a defect costs more at a greater charge, by these energies it never takes that charge with the Fermi level in the gap. Interstitial As (3+) has 5 Te at 2.70 to 3.11 Å and 1 As at 2.87 Å.", "n-type limit: not settled, since the whole cell rearranged around one form of the As vacancy (3−), which might pin first. The structures that did settle put it at 0.18 eV or more, counted from the conduction-band bottom into the gap. With the Fermi level at that value, the As vacancy (3−) costs nothing. This is with chemical potentials, counted from the elements at 0 K, of 0.00 eV for As and −0.01 eV for Te, in equilibrium with elemental As.", "In that growth, with the Fermi level at the conduction-band bottom, the formation energies, in the order in which the acceptors would pin it, are −0.54 eV for the As vacancy (3−), −0.12 eV for As on Te (−), 0.20 eV for the As vacancy (2−, spin 1/2), 0.71 eV for the Te vacancy (2−) and 1.97 eV for interstitial Te (2−). For a lower form of interstitial Te (2−) there is only a rough estimate from PBEsol, by which it would pin the Fermi level later. Around the As vacancy (3−), its 3 nearest Te (at first 2.64 to 2.73 Å away) move by up to 0.4 Å inwards.", "Interstitial As (4+) is left out, since it doesn't hold that charge here, and takes electrons from the valence band or from distant atoms. Interstitial Te (−) is left out, since it doesn't hold that charge here, and gives electrons to the conduction band or to distant atoms. Whether a defect holds a charge was tested only in PBEsol or r²SCAN, so a state that is left out might be held with the Fermi level between r²SCAN's band edge and HSE06's. A hole or an electron in a wide orbital that is made of a band's own states is taken to move with that band's edge from r²SCAN to HSE06. The formation energies above include that change, which is 0.11 eV for interstitial As (2+, spin 1/2) and 0.13 eV for the As vacancy (2−, spin 1/2)."]}, "run_times": {"this_property": ["Our DFT code, r²SCAN single point, 2 runs (10 atoms): 6 s (40 k-points) and 16 s (120 k-points) on 4 vCPUs.", "Our DFT code, r²SCAN single point with band energies, 2 runs (10 atoms, 96 k-points): 3 s (bands at 26 k-points) and 3 s (bands at 141 k-points) on one H100 GPU.", "Our DFT code, r²SCAN single point with band energies, 2 runs (10 atoms, 96 k-points): 7 s (bands at 86 k-points) and 7 s (bands at 70 k-points) on 16 vCPUs (AMD EPYC).", "Our DFT code, r²SCAN single point with band energies (10 atoms, 81 k-points, bands at 4 k-points): 10 s on 4 vCPUs (Intel Xeon 6975P-C).", "Our DFT code, HSE06 single point with band energies (10 atoms, 60 k-points, bands at 12 k-points): 4.5 min on 16 vCPUs (AMD EPYC).", "Our DFT code, r²SCAN DFPT Γ-point phonons, permittivity and Born charges with their ground state (10 atoms, 120 k-points, 1,120-point k-mesh for the density and further k-points of its own for the field's response): 12 s on one H100 GPU.", "pydefect, finite-size charge corrections, 58 runs: 2 to 5 s each on 4 vCPUs, summing to 2.5 min.", "Its runs, timed or not, include those on the perfect crystal, and any on an element, but not those behind its hull of competing phases."]}}